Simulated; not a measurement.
{"formula": "AgVTeO5", "space_group": "P2_1/c", "property": "Bader charges", "method": {"name": "r²SCAN, with Bader's analysis of the density", "program": "our DFT code", "known_error": "In our tests on over 100 crystals, our DFT code's and VASP's mean charges of an element differed by 0.01 e in the median, and by about 0.3 e at most, in perchlorates, where our DFT code's match a calculation with all the electrons."}, "notes": ["Sites are numbered by element in the order of the structure's list, and are given only where an element's atoms differ by 0.05 e or more.", "A Bader charge is not an oxidation state: in a salt it's usually smaller, and in an alloy it also counts how the atoms share the space.", "Our own script averages the atoms' charges, and gives any maximum of the density on a bond between two like atoms of a non-metal or metalloid to those atoms.", "The values leave out spin–orbit coupling.", "The remaining notes are on the crystal's structure and ground state.", "r²SCAN puts Cu's and Ag's filled d levels too high, so such a compound's gap is typically 0.8 to 1.5 eV too narrow, and can close."], "structure": {"cell": {"a": 5.73, "b": 11.64, "c": 6.83, "beta": 102.21}, "sites": [["Ag", "4e", 0.1982, 0.2181, 0.1971], ["V", "4e", 0.3199, 0.6221, 0.5854], ["Te", "4e", 0.2436, 0.5602, 0.101], ["O", "4e", 0.1246, 0.0895, 0.5164], ["O", "4e", 0.1367, 0.7113, 0.6685], ["O", "4e", 0.1601, 0.5503, 0.3593], ["O", "4e", 0.4363, 0.5216, 0.7762], ["O", "4e", 0.4605, 0.1963, 0.9761]], "relaxed_in": "r²SCAN", "starting_structure": "a calculated one from the Materials Project"}, "values": {"mean_charges_e": {"Ag": 0.79, "V": 2.23, "Te": 2.46, "O": -1.1}, "charges_of_unlike_sites_e": {"O1": -1.19, "O2": -0.99, "O3": -1.17, "O4": -1.16, "O5": -0.97}, "mean_basin_volumes_Å3": {"Ag": 18.1, "V": 7.6, "Te": 15.5, "O": 14.0}}, "ground_state": {"method": "r²SCAN", "program": "our DFT code", "energy_above_hull_meV_per_atom": 0, "magnetic_order": "none"}, "run_times": {"this_property": ["Our DFT code, r²SCAN single point with Bader charges (32 atoms, 108 k-points): 35 s on 16 vCPUs (AMD EPYC)."]}}